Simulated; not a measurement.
{"title": "Diffusion of Ga through HfC, by Hf vacancies", "series": ["Ga in conducting carbides, on a metal's site", "Guests in HfC, on the Hf site"], "method": "Plane-wave PAW DFT in our DFT code, in a neutral periodic cell of the ideal crystal, of fixed size, at 0 K, with no zero-point energy or spin–orbit coupling. The learned potentials PET-MAD-S 1.6 and PET-OMat-S 1.0 proposed starting structures, and give none of the values. r²SCAN relaxed them with quicker settings: a 2×2×2 k-mesh, a smearing of 0.2 eV, coarser grids, larger cores for a host's late metals, and plane waves that fade out around 390 eV. r²SCAN's energies are single points at those structures, on a 5×5×5 mesh (interpolated from a coarser one) with that cutoff at 390 eV and a search for lower electronic and magnetic states, and are extrapolated from a smearing of 0.1 eV to none. PBEsol, RPBE and optB86b-vdW gave single points on the coarse mesh, with spin only where r²SCAN has moments and with those structures stretched to each one's own lattice, and take r²SCAN's correction for the mesh.", "search": "As the barrier was high, each potential led a search of its own. In the one that is kept, the potential found 60 forms and tried 194 paths between them. Over both, r²SCAN made 101 relaxations, screened the saddles that could matter by single points, and made 57 climbing-image elastic bands, from bent starts. No saddle's vibrations were calculated. The search allows one vacancy, within 6.0 Å of the guest, and at most one host atom on a wrong site, so it leaves out clusters of vacancies. This is diffusion through the perfect lattice, while in a real film grain boundaries are often much faster.", "definitions": "The migration barrier is the highest saddle of the lowest path found on which the guest can travel without end, over the defect's lowest form. The pair has to travel as a whole, so the vacancy must also get round the guest, or leave it and come back. A binding energy is positive where the two attract. The activation energies are the highest saddle over the lone guest on its site, with and without the cost of making the vacancy, and hold at low temperature while few guests are paired. But where a vacancy costs less than the binding energy, most guests on these sites are paired in equilibrium, so the one with equilibrium vacancies counts from the pair, and equals the migration barrier. Clusters aren't allowed for. A guest that prefers another sort of site has to pay that difference too. A removed host atom goes to a reservoir at either of two limits. Each is where the host meets that pure element (hexagonal close-packed Hf; diamond) or, if that comes first, where the other element's vacancies cost nothing. Each method has its own limits, which are named as in r²SCAN. These are outer bounds, which ignore antisites, the host's other compounds and any that the guest would form. A relaxation volume is by how much the defect would swell a free crystal, and directions are on the conventional cell's three axes.", "known_errors": "Against measurements, the main method's activation energies with equilibrium vacancies, taken at a pure element's chemical potential or midway between the two and not at these records' narrower limits, were 51% off on average (2.25 eV, and at worst 101% too high, for Mo in MoSi₂) for 10 cases in TiC, ZrC, NbC, NiAl, MoSi₂, TiSi₂, CoSi₂ and TiN, and 9 were too high. That misses our mark for the values. The other functionals erred alike. The cell's size and the search's limits explain a part. The rest, which wasn't tested, is probably that real samples are off stoichiometry, and diffuse by clusters of defects or along boundaries. So diffusion in a real film may be many decades faster. The barrier wasn't checked apart from the other terms. In tests, a final mesh 1.6 times as dense moved 9 barriers by 0.01 eV on average (0.4% of their size, and 0.03 eV at most), and 21 vacancies' formation energies by 0.03 eV on average (1.4% of their size, and 0.13 eV at most). Cells of twice the size moved 14 barriers by 0.09 eV on average (3.0% of their size, and 0.39 eV at most), and 12 vacancies' formation energies by 0.07 eV on average (2.3% of their size, and 0.29 eV at most). VASP in our DFT code's place moved 7 barriers by 0.01 eV on average (0.3% of their size, and 0.02 eV at most), and 4 vacancies' formation energies by 0.01 eV on average (0.3% of their size, and 0.02 eV at most). The search can miss a lower path or form. Of 53 routes that a test searched again, twice as hard and with other potentials, 4 ended with a saddle or a resting form over 0.1 eV lower, and 2 with one that much higher, by up to 23% of the barrier. Binding energies are less sure in proportion. The denser mesh moved 7 of them by 0.03 eV on average (9% of their size, and 0.06 eV at most), and the larger cells moved 10 by 0.04 eV (10%, and 0.14 eV at most).", "host": {"name": "HfC", "structure": "rock salt", "space_group": "Fm-3m (225)", "r²SCAN lattice constants, Å": [4.641, 4.641, 4.641], "r²SCAN bulk modulus, GPa": 245, "supercell": "128 sites, at least 13.13 Å from their images", "formation energy, eV per atom": {"r²SCAN": -1.14, "PBEsol": -1.0, "RPBE": -0.97, "optB86b-vdW": -1.05}, "r²SCAN mean Bader charges, e": {"Hf": 2.07, "C": -2.07}, "r²SCAN chemical potentials, in eV from the pure elements'": {"Hf-rich (where C vacancies cost nothing)": {"Hf": -0.84, "C": -1.44}, "C-rich": {"Hf": -2.28, "C": 0.0}}}, "values": {"vacancy's formation energy, eV": {"against pure Hf": {"r²SCAN": 9.13, "PBEsol": 9.01, "RPBE": 8.19, "optB86b-vdW": 9.04}, "Hf-rich (where C vacancies cost nothing)": {"r²SCAN": 8.29, "RPBE": 7.36, "optB86b-vdW": 8.36}, "C-rich": {"r²SCAN": 6.85, "RPBE": 6.24, "optB86b-vdW": 6.94}}, "activation energy with equilibrium vacancies, eV": {"Hf-rich (where C vacancies cost nothing)": {"r²SCAN": 11.27, "PBEsol": 10.78, "RPBE": 10.07, "optB86b-vdW": 11.21}, "C-rich": {"r²SCAN": 9.83, "PBEsol": 9.57, "RPBE": 8.95, "optB86b-vdW": 9.79}}, "the lone vacancy": "It rebuilds itself, which gains 0.72 eV in r²SCAN with the quicker settings. Empty or shared sites: Hf, C. An atom of C lies off the sites, 1.35 Å from an atom of C.", "activation energy at a fixed concentration of vacancies, eV": {"r²SCAN": 2.98, "RPBE": 2.71, "optB86b-vdW": 2.84}, "the path's highest hop that moves the guest": {"in which": "the guest moves 4.15 Å", "its top over the lowest pair, eV": {"PBEsol": 2.28, "RPBE": 2.1, "optB86b-vdW": 2.13}}, "directions": "That barrier is for travel in all three dimensions."}, "the lowest form, in r²SCAN": {"form": "The guest is on a site of Hf, 0.31 Å from its centre. Empty or shared sites: C (2.5 Å from the guest), Hf (3.6 Å from the guest). An atom of C (3.1 Å from the guest) lies off the sites, 1.33 Å from an atom of C.", "guest's nearest atoms' distances, Å": {"C": [2.11, 2.14, 2.3, 2.36]}, "guest's Bader charge, e": 1.12, "guest's Bader volume, Å³": 12.1, "guest's moment, μB": 0.03, "relaxation volume, Å³": 0.3}, "the highest saddle, in r²SCAN": {"on a hop in which": "an atom of Hf moves 2.68 Å", "guest's nearest atoms' distances, Å": {"C": [1.96, 2.02, 2.07, 2.13]}, "guest's Bader charge, e": 1.1, "guest's Bader volume, Å³": 10.8, "guest's moment, μB": 0.0, "relaxation volume, Å³": 8.3, "atoms around the guest (x y z from it, Å)": "C -0.92 -0.56 -1.64; C -0.37 -0.28 1.96; C 2.02 -0.28 -0.38; C -0.34 2.07 -0.37; Hf 2.01 -0.27 1.95; C -0.38 -0.30 -2.84; Hf 1.99 2.05 -0.39; Hf -0.34 2.09 1.96; Hf -0.32 -2.58 1.96; Hf 2.08 -2.58 -0.40; Hf -2.67 -0.20 2.02; Hf -1.29 -2.71 -1.50; Hf 2.02 -0.30 -2.69; Hf -2.65 2.15 -0.40; Hf -0.37 2.09 -2.70; C 1.97 2.06 1.94"}, "path": {"about": "Energies here are r²SCAN's with the quicker settings, over form A, which is the lowest with the final ones. These hops can be repeated without end, and each round advances the guest by 1.64 Å along [1 -1 0] on average.", "forms": {"A": {"energy, eV": 0.0, "form": "The guest is on a site of Hf, 0.31 Å from its centre. Empty or shared sites: C (2.5 Å from the guest), Hf (3.6 Å from the guest). An atom of C (3.1 Å from the guest) lies off the sites, 1.33 Å from an atom of C."}, "B": {"energy, eV": 0.02, "form": "The guest is on a site of Hf, 0.32 Å from its centre. Empty or shared sites: C (2.5 Å from the guest), Hf (3.6 Å from the guest). An atom of C (3.9 Å from the guest) lies off the sites, 1.33 Å from an atom of C."}, "C": {"energy, eV": 0.44, "form": "The guest is on a site of Hf, 0.21 Å from its centre. Empty or shared sites: C (2.5 Å from the guest), Hf (3.5 Å from the guest). An atom of C (3.6 Å from the guest) lies off the sites, 1.48 Å from an atom of C."}, "D": {"energy, eV": 0.63, "form": "The guest is on a site of Hf, 0.3 Å from its centre. Empty or shared sites: C (2.6 Å from the guest), Hf (3.3 Å from the guest). An atom of C (4.0 Å from the guest) lies off the sites, 1.35 Å from an atom of C."}, "E": {"energy, eV": 0.68, "form": "The guest is on a site of Hf, 0.58 Å from its centre. Empty or shared sites: C (2.6 Å from the guest), C (2.7 Å from the guest), Hf (3.7 Å from the guest). An atom of C (1.9 Å from the guest) lies off the sites, 1.38 Å from an atom of C. An atom of C (4.3 Å from the guest) lies off the sites, 1.35 Å from an atom of C."}, "F": {"energy, eV": 3.48, "form": "The guest is on a site of Hf, 0.53 Å from its centre. Empty or shared sites: C (2.6 Å from the guest), C (2.7 Å from the guest), Hf (3.7 Å from the guest), Hf (3.7 Å from the guest). An atom of C (2.0 Å from the guest) lies off the sites, 1.31 Å from an atom of C. An atom of Hf (3.4 Å from the guest) lies off the sites, 2.11 Å from an atom of C. An atom of C (4.1 Å from the guest) lies off the sites, 1.49 Å from an atom of C."}, "G": {"energy, eV": 0.93, "form": "The guest is on a site of Hf, 0.54 Å from its centre. Empty or shared sites: C (2.7 Å from the guest), Hf (3.8 Å from the guest). An atom of C (2.0 Å from the guest) lies off the sites, 1.28 Å from an atom of C."}, "H": {"energy, eV": 1.28, "form": "The guest lies off the sites, 0.7 Å from the nearest. Empty or shared sites: C (2.7 Å from the guest), Hf (3.8 Å from the guest). An atom of C (1.9 Å from the guest) lies off the sites, 1.38 Å from an atom of C."}}, "hops": [{"from": "A", "to": "B", "in which": "an atom of C moves 1.26 Å", "top, eV": 0.59}, {"from": "B", "to": "C", "in which": "an atom of C moves 0.72 Å", "top, eV": 0.56}, {"from": "C", "to": "D", "in which": "an atom of C moves 0.74 Å", "top, eV": 0.9}, {"from": "D", "to": "E", "in which": "an atom of C moves 2.65 Å", "top, eV": 2.49}, {"from": "E", "to": "F", "in which": "an atom of Hf moves 2.68 Å", "top, eV": 4.59}, {"from": "F", "to": "G", "in which": "an atom of C moves 2.07 Å", "top, eV": 4.53}, {"from": "G", "to": "H", "in which": "an atom of C moves 1.12 Å", "top, eV": 1.49}, {"from": "H", "to": "A", "in which": "the guest moves 4.15 Å", "top, eV": 2.31}, {"from": "A", "to": "A", "in which": "an atom of C moves 2.78 Å and an atom of C moves 1.25 Å", "top, eV": 0.73}]}, "run_times": ["r²SCAN relaxation of the perfect supercell, in our DFT code (128 atoms): 133 s on 16 vCPUs (AMD EPYC).", "r²SCAN single points at the full cutoff, on the fine mesh with a search for lower electronic states, and on the coarse mesh, in our DFT code, 2 runs (127 to 128 atoms): 669 to 695 s each on 32 vCPUs (AMD EPYC).", "single points in PBEsol, RPBE, optB86b-vdW, in our DFT code, 2 runs (127 to 128 atoms): 291 to 339 s each on 8 vCPUs (AMD EPYC, Intel Xeon).", "relaxations of a reference crystal or molecule in each functional, in our DFT code, 8 runs (2 to 8 atoms): 4 to 217 s each on 8 vCPUs (AMD EPYC, Intel Xeon).", "a search for forms and paths with the learned potential PET-OMat-S 1.0, which only proposes structures (127 atoms): 3,754 s on 8 vCPUs (AMD EPYC).", "a stretch of the search for the lowest path, which is many r²SCAN relaxations and elastic bands, in our DFT code, 2 runs (127 atoms): 825 to 2,048 s each on one H100.", "a search for forms and paths with the learned potential PET-MAD-S 1.6, which only proposes structures (127 atoms): 9,960 s on 8 vCPUs (AMD EPYC).", "r²SCAN single points at the full cutoff, on the fine mesh with a search for lower electronic states, and on the coarse mesh, in our DFT code, 7 runs (127 to 128 atoms): 37 to 93 s each on one H100.", "single points in PBEsol, RPBE, optB86b-vdW, in our DFT code, 2 runs (127 to 128 atoms): 12 to 79 s each on one H100.", "a search for single sites' forms with the learned potential PET-OMat-S 1.0, which only proposes structures, 2 runs (127 to 128 atoms): 62 to 692 s each on 4 vCPUs (AMD EPYC, Intel Xeon).", "r²SCAN relaxations of one site, in our DFT code, 2 runs (127 to 128 atoms): 240 to 1,408 s each on 8 vCPUs (AMD EPYC, AMD EPYC 9755)."]}